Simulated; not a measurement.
{"material": "amorphous In₀.₈Nb₀.₂O₁.₇ on Si", "family": "amorphous insulators on silicon, germanium and other cubic channels", "design": {"channel": "Si", "host": "In", "guest": "Nb", "share": 0.2, "nitrogen": 0}, "what": "one periodic stack of amorphous In₀.₈Nb₀.₂O₁.₇ and Si(001), with two interfaces", "formula": "In37Nb9O94Si88", "method": "A stack is periodic, with two abrupt interfaces on Si(001), and has no native oxide, interlayer, hydrogen or fixed charge. The insulator has just enough extra anions to take the electrons of the faces' cut bonds. The insulator was melted and quenched between the faces by the learned potential PET-MAD, with every mass set to 25 u, under restraints that keep the channel whole, its back bonds free of anions, the anions apart and the film unpolarised. Then r²SCAN relaxed it for up to about eight steps at one k-point, with the channel's inner planes held, and lined up the two sides by the potentials at their atoms. The insulator's edges are medians over 6 cells of the glass alone, which PET-MAD quenched and r²SCAN relaxed. They are from PBE0 with 1/ε∞ of exact exchange, in one snapshot of PET-MAD's zero-point and 300 K vibrations. The channel's edges are HSE06's at r²SCAN's lattice, with the valence edge raised as spin–orbit coupling raises r²SCAN's. The code is our DFT code, but for the channel's lattice and spin–orbit shift and the glass's ε∞, which are VASP's.", "check_against_measurements": {"summary": "This method failed its check, against internal photoemission from one group on 12 channels and photoemission from seven groups on silicon. Between channels, a change in the insulator's conduction edge over the channel's valence edge was 0.68 eV off (root mean square), where 0.5 was allowed and predicting no change gives 0.70. A change of insulator was 0.69 eV off for electrons, against 0.64, and 0.87 for holes, against 0.92. Without silica, both were about twice as far off as predicting no change. Against internal photoemission, the conduction edges of insulators other than silica lay 0.5 eV too low on silicon, on average, and 0.5 eV too high on germanium. Barriers for holes were 0.7 eV too high on average, and Al₂O₃'s and HfO₂'s on silicon 0.9 to 2.3 eV too high. Nine of the alloy channels weren't compared, SiGe among them. The channel's gap, which the barrier for electrons subtracts, is unchecked, as are the density, the permittivity and the bonds.", "properties": {}}, "caveats": ["The potential feels no long-range field, and it sets where the ions near the interface end up, and so the interface's dipole. Melting eight pairs again in r²SCAN moved their mean barriers by up to 0.7 eV, and the standard errors leave that out.", "A stack has a gap if r²SCAN gives it over 0.3 eV at its one k-point. The others are averaged in, and the mean is unsound if they are the majority.", "By our own rule, a cell is partly crystallised if its cations' strongest Bragg peak is over half a perfect crystal's. Glassy ones have 0.15 to 0.4 of it, and some lie between.", "The hybrid's gaps of these glasses can miss those of real films by about 2 eV either way. Silica's is 9.9 eV against a measured 8.9 (Afanas'ev and Stesmans, 2000)."], "this_stack": {"electron_barrier_ev": null, "hole_barrier_ev": null, "r2scan_gap_at_one_k_point_ev": 0.279}, "mean_of_all_stacks": {"electron_barrier_ev": null, "hole_barrier_ev": null, "percent_with_a_gap": 20.0}, "partly_crystallised": false, "strongest_bragg_peak_of_the_cations": 0.255, "mean_atom_of_the_channel_faces": {"bonds_to_insulator_anions": 2.188, "bonds_to_insulator_cations": 0.0, "bonds_along_the_face": 0.0, "share_with_under_four_bonds": 0.0}, "largest_force_left_ev_angstrom": 1.137, "quench_ps": 14.1, "structure_from_learned_potential": {"lattice_angstrom": [[10.88, 0.0, 0.0], [0.0, 10.88, 0.0], [0.0, 0.0, 31.603]], "sites_fractional": [["Si", 0.9863, 0.9772, 0.431], ["Si", 0.2716, 0.2592, 0.4416], ["Si", 0.9985, 0.5048, 0.4346], ["Si", 0.213, 0.7068, 0.4356], ["Si", 0.5104, 0.0105, 0.4255], ["Si", 0.7219, 0.2153, 0.4478], ["Si", 0.4809, 0.4698, 0.4304], ["Si", 0.7666, 0.7807, 0.4327], ["Si", 0.1208, 0.3703, 0.3894], ["Si", 0.3675, 0.1279, 0.3856], ["Si", 0.1245, 0.8626, 0.3894], ["Si", 0.3651, 0.6119, 0.39], ["Si", 0.6303, 0.3609, 0.3904], ["Si", 0.8707, 0.1239, 0.3897], ["Si", 0.6266, 0.8743, 0.3852], ["Si", 0.869, 0.6249, 0.3909], ["Si", 0.997, 0.2471, 0.3459], ["Si", 0.2457, 0.9946, 0.3451], ["Si", 0.995, 0.7455, 0.3451], ["Si", 0.2429, 0.4945, 0.3443], ["Si", 0.5006, 0.2492, 0.3443], ["Si", 0.7517, 0.0013, 0.3436], ["Si", 0.4939, 0.7437, 0.3465], ["Si", 0.7471, 0.4967, 0.3468], ["Si", 0.125, 0.125, 0.3012], ["Si", 0.375, 0.375, 0.3012], ["Si", 0.125, 0.625, 0.3012], ["Si", 0.375, 0.875, 0.3012], ["Si", 0.625, 0.125, 0.3012], ["Si", 0.875, 0.375, 0.3012], ["Si", 0.625, 0.625, 0.3012], ["Si", 0.875, 0.875, 0.3012], ["Si", 0.0, 0.0, 0.2582], ["Si", 0.25, 0.25, 0.2582], ["Si", 0.0, 0.5, 0.2582], ["Si", 0.25, 0.75, 0.2582], ["Si", 0.5, 0.0, 0.2582], ["Si", 0.75, 0.25, 0.2582], ["Si", 0.5, 0.5, 0.2582], ["Si", 0.75, 0.75, 0.2582], ["Si", 0.125, 0.375, 0.2152], ["Si", 0.375, 0.125, 0.2152], ["Si", 0.125, 0.875, 0.2152], ["Si", 0.375, 0.625, 0.2152], ["Si", 0.625, 0.375, 0.2152], ["Si", 0.875, 0.125, 0.2152], ["Si", 0.625, 0.875, 0.2152], ["Si", 0.875, 0.625, 0.2152], ["Si", 0.0, 0.25, 0.1721], ["Si", 0.25, 0.0, 0.1721], ["Si", 0.0, 0.75, 0.1721], ["Si", 0.25, 0.5, 0.1721], ["Si", 0.5, 0.25, 0.1721], ["Si", 0.75, 0.0, 0.1721], ["Si", 0.5, 0.75, 0.1721], ["Si", 0.75, 0.5, 0.1721], ["Si", 0.125, 0.125, 0.1291], ["Si", 0.375, 0.375, 0.1291], ["Si", 0.125, 0.625, 0.1291], ["Si", 0.375, 0.875, 0.1291], ["Si", 0.625, 0.125, 0.1291], ["Si", 0.875, 0.375, 0.1291], ["Si", 0.625, 0.625, 0.1291], ["Si", 0.875, 0.875, 0.1291], ["Si", 0.9933, 0.0046, 0.0854], ["Si", 0.2522, 0.2486, 0.0839], ["Si", 0.9985, 0.4979, 0.085], ["Si", 0.2497, 0.7549, 0.0864], ["Si", 0.5019, 0.0016, 0.0859], ["Si", 0.7492, 0.2566, 0.0837], ["Si", 0.4967, 0.5022, 0.0848], ["Si", 0.7484, 0.757, 0.0861], ["Si", 0.131, 0.3787, 0.0405], ["Si", 0.3924, 0.1319, 0.0401], ["Si", 0.1175, 0.8752, 0.0447], ["Si", 0.3753, 0.6359, 0.0423], ["Si", 0.6246, 0.3856, 0.0396], ["Si", 0.876, 0.1321, 0.0393], ["Si", 0.6313, 0.8869, 0.041], ["Si", 0.8721, 0.6308, 0.0447], ["Si", 0.0273, 0.2337, 0.9972], ["Si", 0.2036, 0.9913, 0.9909], ["Si", 0.0114, 0.7356, 0.0026], ["Si", 0.2302, 0.5356, 0.9999], ["Si", 0.52, 0.247, 0.995], ["Si", 0.7273, 0.0353, 0.995], ["Si", 0.5186, 0.7469, 0.0011], ["Si", 0.7243, 0.5429, 0.0012], ["O", 0.241, 0.7218, 0.7866], ["In", 0.9257, 0.0964, 0.6957], ["O", 0.109, 0.6041, 0.4496], ["In", 0.3421, 0.6443, 0.6567], ["O", 0.6078, 0.9811, 0.6267], ["In", 0.3837, 0.4029, 0.9053], ["O", 0.3011, 0.5246, 0.5444], ["In", 0.9173, 0.5203, 0.6829], ["O", 0.1961, 0.3423, 0.8919], ["O", 0.2688, 0.5001, 0.9516], ["O", 0.313, 0.2414, 0.7114], ["In", 0.2962, 0.9314, 0.6888], ["Nb", 0.4262, 0.2136, 0.6629], ["O", 0.043, 0.1026, 0.5728], ["In", 0.4468, 0.9561, 0.592], ["In", 0.9181, 0.6745, 0.8338], ["In", 0.722, 0.9028, 0.8907], ["O", 0.771, 0.0793, 0.8616], ["O", 0.2188, 0.9194, 0.9446], ["In", 0.8625, 0.161, 0.9152], ["O", 0.6013, 0.509, 0.8194], ["O", 0.9602, 0.9196, 0.7134], ["Nb", 0.1819, 0.3376, 0.6881], ["O", 0.6037, 0.4547, 0.5567], ["In", 0.489, 0.2237, 0.5066], ["Nb", 0.6015, 0.8311, 0.6697], ["O", 0.9604, 0.8074, 0.9623], ["In", 0.6687, 0.5498, 0.6144], ["In", 0.5837, 0.0498, 0.7502], ["O", 0.4803, 0.5508, 0.6273], ["O", 0.7351, 0.9841, 0.7848], ["O", 0.0748, 0.2029, 0.6716], ["In", 0.1931, 0.3732, 0.5279], ["O", 0.3599, 0.0689, 0.6421], ["O", 0.8176, 0.463, 0.7383], ["O", 0.8296, 0.1739, 0.6456], ["O", 0.3756, 0.8012, 0.8722], ["O", 0.6574, 0.3068, 0.4856], ["O", 0.4594, 0.0139, 0.8003], ["O", 0.9444, 0.6728, 0.6378], ["In", 0.2203, 0.6814, 0.8497], ["O", 0.7895, 0.502, 0.9561], ["In", 0.4988, 0.1237, 0.8516], ["O", 0.0191, 0.0632, 0.8989], ["O", 0.0928, 0.3913, 0.7373], ["O", 0.0291, 0.6285, 0.7209], ["O", 0.2538, 0.7729, 0.4811], ["O", 0.1106, 0.6264, 0.9879], ["In", 0.823, 0.8472, 0.7528], ["In", 0.6148, 0.9165, 0.5117], ["O", 0.8427, 0.5195, 0.8635], ["O", 0.9131, 0.4574, 0.4733], ["Nb", 0.5232, 0.6393, 0.8503], ["O", 0.6296, 0.2043, 0.7984], ["In", 0.0664, 0.5815, 0.5947], ["O", 0.2191, 0.9599, 0.754], ["O", 0.5608, 0.4216, 0.7357], ["O", 0.1514, 0.8912, 0.8483], ["In", 0.8068, 0.399, 0.5246], ["O", 0.154, 0.3021, 0.4708], ["O", 0.2243, 0.6876, 0.6052], ["O", 0.3907, 0.3565, 0.4508], ["Nb", 0.8007, 0.1453, 0.8064], ["O", 0.698, 0.7622, 0.4793], ["O", 0.4671, 0.9166, 0.7192], ["O", 0.3126, 0.4814, 0.7748], ["O", 0.7864, 0.6003, 0.5565], ["In", 0.7059, 0.3196, 0.7068], ["O", 0.3089, 0.3344, 0.6388], ["O", 0.5472, 0.9857, 0.8966], ["O", 0.4521, 0.2904, 0.9527], ["O", 0.0215, 0.7812, 0.5635], ["O", 0.1377, 0.9282, 0.6519], ["In", 0.3165, 0.7133, 0.5443], ["O", 0.6242, 0.1407, 0.9838], ["O", 0.7078, 0.9253, 0.7029], ["O", 0.3273, 0.1461, 0.4744], ["In", 0.9151, 0.0793, 0.5243], ["O", 0.3532, 0.279, 0.5483], ["Nb", 0.3917, 0.9131, 0.9145], ["O", 0.7827, 0.003, 0.9474], ["O", 0.6192, 0.643, 0.9859], ["O", 0.0714, 0.6609, 0.8876], ["In", 0.6501, 0.5823, 0.7564], ["O", 0.563, 0.1808, 0.7014], ["In", 0.1732, 0.164, 0.908], ["In", 0.0832, 0.4807, 0.9207], ["In", 0.0565, 0.7785, 0.6819], ["In", 0.2603, 0.9699, 0.4871], ["O", 0.993, 0.8032, 0.7867], ["In", 0.8387, 0.7787, 0.5803], ["In", 0.9511, 0.415, 0.7831], ["O", 0.4279, 0.8228, 0.6433], ["O", 0.5497, 0.074, 0.5467], ["Nb", 0.7277, 0.4613, 0.9019], ["O", 0.8217, 0.1939, 0.7398], ["O", 0.0587, 0.0102, 0.4768], ["O", 0.1295, 0.1232, 0.9796], ["O", 0.7328, 0.2955, 0.9032], ["O", 0.8747, 0.8816, 0.4447], ["O", 0.5079, 0.7716, 0.5442], ["O", 0.2475, 0.741, 0.7048], ["In", 0.6156, 0.6199, 0.5193], ["O", 0.7837, 0.9466, 0.5477], ["O", 0.4603, 0.8157, 0.9591], ["In", 0.119, 0.9297, 0.5878], ["O", 0.2877, 0.9189, 0.5534], ["O", 0.0498, 0.4267, 0.6445], ["O", 0.9804, 0.2868, 0.9507], ["O", 0.6344, 0.7345, 0.8792], ["O", 0.7807, 0.6901, 0.7842], ["O", 0.823, 0.2402, 0.5628], ["O", 0.5036, 0.7162, 0.797], ["In", 0.9746, 0.2653, 0.61], ["In", 0.689, 0.1374, 0.6004], ["O", 0.5421, 0.2638, 0.6205], ["O", 0.5292, 0.5543, 0.468], ["Nb", 0.0902, 0.938, 0.7951], ["O", 0.0291, 0.4143, 0.5607], ["O", 0.8443, 0.1748, 0.4743], ["O", 0.4582, 0.936, 0.4677], ["O", 0.6011, 0.6904, 0.7028], ["O", 0.7635, 0.4362, 0.6547], ["O", 0.5618, 0.5048, 0.9011], ["O", 0.3637, 0.5624, 0.8629], ["O", 0.0663, 0.5561, 0.8026], ["O", 0.2472, 0.5092, 0.6938], ["O", 0.4318, 0.2979, 0.8491], ["Nb", 0.1922, 0.5772, 0.7515], ["In", 0.4752, 0.3757, 0.792], ["In", 0.4264, 0.4148, 0.5859], ["O", 0.335, 0.0733, 0.893], ["In", 0.3829, 0.8537, 0.7777], ["O", 0.6944, 0.7452, 0.6248], ["O", 0.8895, 0.2847, 0.8226], ["O", 0.8825, 0.8308, 0.8696], ["In", 0.0371, 0.8679, 0.9068], ["O", 0.3423, 0.0347, 0.0017], ["O", 0.6116, 0.1046, 0.4509], ["O", 0.9765, 0.0635, 0.7952]]}, "structure_after_r2scan": {"lattice_angstrom": [[10.88, 0.0, 0.0], [0.0, 10.88, 0.0], [0.0, 0.0, 31.603]], "sites_fractional": [["Si", 0.9975, 0.9569, 0.4324], ["Si", 0.2698, 0.2491, 0.4394], ["Si", 0.0097, 0.5009, 0.4321], ["Si", 0.2196, 0.7021, 0.4341], ["Si", 0.5118, 0.009, 0.4256], ["Si", 0.6953, 0.2396, 0.4451], ["Si", 0.4731, 0.4649, 0.4311], ["Si", 0.7706, 0.772, 0.4322], ["Si", 0.1326, 0.3677, 0.3896], ["Si", 0.3677, 0.12, 0.3861], ["Si", 0.1311, 0.8541, 0.3882], ["Si", 0.3685, 0.6101, 0.3892], ["Si", 0.6241, 0.3656, 0.3889], ["Si", 0.894, 0.116, 0.3976], ["Si", 0.6331, 0.8741, 0.3863], ["Si", 0.8725, 0.6193, 0.3908], ["Si", 0.0002, 0.2496, 0.3477], ["Si", 0.2456, 0.9928, 0.3444], ["Si", 0.9941, 0.743, 0.3446], ["Si", 0.244, 0.4954, 0.3435], ["Si", 0.497, 0.2458, 0.3441], ["Si", 0.7569, 0.0077, 0.3468], ["Si", 0.4968, 0.7459, 0.3467], ["Si", 0.7482, 0.4972, 0.346], ["Si", 0.125, 0.125, 0.3012], ["Si", 0.375, 0.375, 0.3012], ["Si", 0.125, 0.625, 0.3012], ["Si", 0.375, 0.875, 0.3012], ["Si", 0.625, 0.125, 0.3012], ["Si", 0.875, 0.375, 0.3012], ["Si", 0.625, 0.625, 0.3012], ["Si", 0.875, 0.875, 0.3012], ["Si", 0.0, 0.0, 0.2582], ["Si", 0.25, 0.25, 0.2582], ["Si", 0.0, 0.5, 0.2582], ["Si", 0.25, 0.75, 0.2582], ["Si", 0.5, 0.0, 0.2582], ["Si", 0.75, 0.25, 0.2582], ["Si", 0.5, 0.5, 0.2582], ["Si", 0.75, 0.75, 0.2582], ["Si", 0.125, 0.375, 0.2152], ["Si", 0.375, 0.125, 0.2152], ["Si", 0.125, 0.875, 0.2152], ["Si", 0.375, 0.625, 0.2152], ["Si", 0.625, 0.375, 0.2152], ["Si", 0.875, 0.125, 0.2152], ["Si", 0.625, 0.875, 0.2152], ["Si", 0.875, 0.625, 0.2152], ["Si", 0.0, 0.25, 0.1721], ["Si", 0.25, 0.0, 0.1721], ["Si", 0.0, 0.75, 0.1721], ["Si", 0.25, 0.5, 0.1721], ["Si", 0.5, 0.25, 0.1721], ["Si", 0.75, 0.0, 0.1721], ["Si", 0.5, 0.75, 0.1721], ["Si", 0.75, 0.5, 0.1721], ["Si", 0.125, 0.125, 0.1291], ["Si", 0.375, 0.375, 0.1291], ["Si", 0.125, 0.625, 0.1291], ["Si", 0.375, 0.875, 0.1291], ["Si", 0.625, 0.125, 0.1291], ["Si", 0.875, 0.375, 0.1291], ["Si", 0.625, 0.625, 0.1291], ["Si", 0.875, 0.875, 0.1291], ["Si", 0.9971, 0.001, 0.0869], ["Si", 0.2513, 0.2486, 0.0838], ["Si", 0.9994, 0.496, 0.0847], ["Si", 0.2523, 0.7519, 0.0865], ["Si", 0.502, 0.0002, 0.0868], ["Si", 0.7493, 0.2562, 0.0845], ["Si", 0.5003, 0.5002, 0.0849], ["Si", 0.7516, 0.752, 0.0857], ["Si", 0.1289, 0.3765, 0.0396], ["Si", 0.392, 0.131, 0.0421], ["Si", 0.1211, 0.8741, 0.0457], ["Si", 0.3746, 0.6279, 0.0426], ["Si", 0.6303, 0.387, 0.0389], ["Si", 0.8773, 0.1278, 0.0432], ["Si", 0.6313, 0.8832, 0.0425], ["Si", 0.8732, 0.6243, 0.0426], ["Si", 0.0217, 0.2257, 0.9998], ["Si", 0.2037, 0.9939, 0.9917], ["Si", 0.0163, 0.7337, 0.004], ["Si", 0.2303, 0.5308, 0.998], ["Si", 0.5251, 0.2422, 0.9984], ["Si", 0.732, 0.0316, 0.9991], ["Si", 0.5184, 0.7422, 0.0037], ["Si", 0.7269, 0.54, 0.9962], ["O", 0.2484, 0.7166, 0.7882], ["In", 0.9003, 0.0819, 0.696], ["O", 0.1144, 0.6027, 0.4492], ["In", 0.347, 0.6294, 0.6589], ["O", 0.6137, 0.9639, 0.6265], ["In", 0.3805, 0.3818, 0.909], ["O", 0.2566, 0.511, 0.5521], ["In", 0.9159, 0.5085, 0.6844], ["O", 0.2031, 0.3097, 0.8927], ["O", 0.271, 0.4893, 0.951], ["O", 0.2975, 0.2274, 0.7102], ["In", 0.3099, 0.9151, 0.6884], ["Nb", 0.4172, 0.2029, 0.6611], ["O", 0.0529, 0.0903, 0.5732], ["In", 0.4543, 0.9291, 0.5918], ["In", 0.9289, 0.6879, 0.8378], ["In", 0.7236, 0.8985, 0.8968], ["O", 0.7671, 0.0764, 0.8629], ["O", 0.221, 0.9225, 0.9449], ["In", 0.8548, 0.162, 0.9169], ["O", 0.6171, 0.5055, 0.8307], ["O", 0.9736, 0.9124, 0.7139], ["Nb", 0.1671, 0.3257, 0.6907], ["O", 0.5707, 0.4667, 0.5617], ["In", 0.4883, 0.2133, 0.5076], ["Nb", 0.6168, 0.8216, 0.671], ["O", 0.9563, 0.8026, 0.9644], ["In", 0.6591, 0.5322, 0.6169], ["In", 0.594, 0.0463, 0.7485], ["O", 0.479, 0.5101, 0.6407], ["O", 0.7432, 0.9719, 0.7853], ["O", 0.0548, 0.1949, 0.6765], ["In", 0.1832, 0.3434, 0.5281], ["O", 0.3687, 0.0493, 0.642], ["O", 0.815, 0.4591, 0.7423], ["O", 0.8315, 0.1475, 0.6391], ["O", 0.3801, 0.7754, 0.875], ["O", 0.6695, 0.3061, 0.4908], ["O", 0.4747, 0.9985, 0.8005], ["O", 0.9509, 0.6556, 0.6375], ["In", 0.2165, 0.6299, 0.8469], ["O", 0.7773, 0.506, 0.9483], ["In", 0.5132, 0.1096, 0.8516], ["O", 0.013, 0.0618, 0.9039], ["O", 0.0816, 0.3917, 0.7391], ["O", 0.0224, 0.6288, 0.7223], ["O", 0.2616, 0.7664, 0.48], ["O", 0.1224, 0.6343, 0.9893], ["In", 0.8368, 0.8381, 0.7527], ["In", 0.6188, 0.8995, 0.5119], ["O", 0.852, 0.5166, 0.8563], ["O", 0.928, 0.4467, 0.4707], ["Nb", 0.5177, 0.6392, 0.8597], ["O", 0.6336, 0.193, 0.8003], ["In", 0.0827, 0.5648, 0.5941], ["O", 0.2372, 0.9562, 0.7492], ["O", 0.5546, 0.4313, 0.7472], ["O", 0.1608, 0.9852, 0.8377], ["In", 0.8425, 0.3959, 0.526], ["O", 0.1492, 0.2826, 0.4697], ["O", 0.2352, 0.6822, 0.6083], ["O", 0.3889, 0.3477, 0.4507], ["Nb", 0.7996, 0.1349, 0.8065], ["O", 0.699, 0.7454, 0.4779], ["O", 0.4841, 0.9017, 0.7201], ["O", 0.303, 0.4774, 0.7749], ["O", 0.7863, 0.574, 0.5547], ["In", 0.6849, 0.328, 0.7135], ["O", 0.2932, 0.3167, 0.6381], ["O", 0.5496, 0.9701, 0.8992], ["O", 0.461, 0.278, 0.955], ["O", 0.0319, 0.7559, 0.5636], ["O", 0.1515, 0.9113, 0.6509], ["In", 0.3121, 0.6986, 0.5433], ["O", 0.6317, 0.1386, 0.9876], ["O", 0.726, 0.9274, 0.7009], ["O", 0.3285, 0.1371, 0.4754], ["In", 0.92, 0.0606, 0.5252], ["O", 0.3534, 0.2728, 0.5481], ["Nb", 0.392, 0.8999, 0.9154], ["O", 0.7859, 0.0021, 0.951], ["O", 0.6209, 0.6442, 0.9865], ["O", 0.086, 0.7145, 0.8791], ["In", 0.6556, 0.5857, 0.7654], ["O", 0.5448, 0.1867, 0.7038], ["In", 0.1768, 0.13, 0.885], ["In", 0.0695, 0.4384, 0.9182], ["In", 0.0595, 0.7686, 0.6792], ["In", 0.2686, 0.9617, 0.4882], ["O", 0.0051, 0.8188, 0.7922], ["In", 0.8458, 0.7528, 0.5795], ["In", 0.9441, 0.4251, 0.7897], ["O", 0.4424, 0.8021, 0.6469], ["O", 0.5541, 0.0617, 0.5465], ["Nb", 0.7213, 0.4651, 0.8924], ["O", 0.7851, 0.1779, 0.7371], ["O", 0.0622, 0.9968, 0.4787], ["O", 0.1218, 0.1182, 0.9847], ["O", 0.7319, 0.3015, 0.8974], ["O", 0.8809, 0.8684, 0.4467], ["O", 0.5073, 0.7606, 0.5457], ["O", 0.2524, 0.725, 0.7071], ["In", 0.6166, 0.6058, 0.5189], ["O", 0.7895, 0.9236, 0.5467], ["O", 0.456, 0.811, 0.962], ["In", 0.1216, 0.9135, 0.5872], ["O", 0.2915, 0.906, 0.5537], ["O", 0.0469, 0.4129, 0.6446], ["O", 0.9583, 0.2795, 0.9562], ["O", 0.6394, 0.7251, 0.8859], ["O", 0.7969, 0.6889, 0.7875], ["O", 0.8267, 0.2172, 0.5556], ["O", 0.512, 0.6964, 0.8014], ["In", 0.9776, 0.244, 0.61], ["In", 0.6856, 0.1233, 0.5968], ["O", 0.5341, 0.2465, 0.6193], ["O", 0.513, 0.546, 0.4708], ["Nb", 0.0949, 0.9603, 0.7854], ["O", 0.0187, 0.3938, 0.5614], ["O", 0.8331, 0.1715, 0.4447], ["O", 0.4671, 0.9317, 0.4682], ["O", 0.6331, 0.6896, 0.708], ["O", 0.7564, 0.4237, 0.659], ["O", 0.5514, 0.5072, 0.9052], ["O", 0.3665, 0.5273, 0.8588], ["O", 0.0731, 0.5581, 0.8037], ["O", 0.2368, 0.4986, 0.6938], ["O", 0.4402, 0.2821, 0.8526], ["Nb", 0.19, 0.5786, 0.7495], ["In", 0.4607, 0.3956, 0.8025], ["In", 0.4063, 0.4089, 0.5893], ["O", 0.3497, 0.0563, 0.8907], ["In", 0.3932, 0.8412, 0.7793], ["O", 0.6986, 0.7244, 0.6257], ["O", 0.8941, 0.272, 0.8209], ["O", 0.8791, 0.8391, 0.8725], ["In", 0.0328, 0.8722, 0.9108], ["O", 0.3423, 0.0374, 0.003], ["O", 0.5948, 0.123, 0.4497], ["O", 0.9728, 0.0784, 0.7802]]}, "definitions": "The barrier for holes is the channel's valence edge less the insulator's, and that for electrons is the insulator's conduction edge less the channel's. By our own rule, the glass's valence edge passes over one filled level for every 20 anions, which in oxides usually puts it 0.2 to 0.7 eV under the highest, and with nitrogen can put it further. Its conduction edge passes over up to as many empty levels that are spread over fewer than ten atoms.", "notes_on_the_results": {"why_null": "Most of this design's stacks have no gap, so charge can cross their interfaces and pin the line-up. The mean barriers are left null, as are those of each stack with no gap."}, "run_times": ["r²SCAN and HSE06 on the channel's crystal in our DFT code (8 atoms): 26 s on 16 vCPUs (Intel Xeon).", "melt, quench and vibrations of the glass with PET-MAD, 6 runs (108 atoms): 2,076 to 2,560 s each on 4 vCPUs (AMD EPYC).", "r²SCAN relaxation of the glass in our DFT code, 6 runs (108 atoms): 312 to 765 s each on 16 vCPUs (AMD EPYC, Intel Xeon).", "levels of the glass in our DFT code, once with HSE06 and twice with dielectric-dependent PBE0, 6 runs (108 atoms): 258 to 495 s each on 16 vCPUs (AMD EPYC).", "melt and quench of the insulator on the channel with PET-MAD, 10 runs (228 atoms): 718 to 1,462 s each on 16 vCPUs (AMD EPYC, Intel Xeon).", "r²SCAN relaxation of the stack in our DFT code, 10 runs (228 atoms): 144 to 581 s each on 16 vCPUs (AMD EPYC, Intel Xeon)."]}